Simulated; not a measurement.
{"series": "Loss of OiPr from In(OiPr)ₙ(NMe2)₃₋ₙ as a radical, in the gas", "what_changes": "the number of OiPr ligands, n", "about": "These values are gathered from the members' own records, and the series may have further members that aren't given here. A pair of members is compared in the methods that have both. The methods disagree on it if two put it in opposite orders, each by more than any stated margin, and it's otherwise too close to tell if one is within that margin. Signs are counted likewise. A percentage is null where the mean size is within the margin. Agreement between methods doesn't show that they're right.", "quantities": [{"quantity": "the reaction's enthalpy at 298 K, in kJ/mol", "methods_and_checks": ["Single points, in Gaussian bases, on PBE0-D3(BJ) structures, with shared vibrational and spin–orbit terms. CCSD(T) is in a triple-zeta basis, with MP2's correction to quadruple zeta. A member may never have been made. The check that follows covers only the members that are marked as within it. On 36 measured main-group bond enthalpies (nearly all to H, halogens or alkyls, and none of them to Ga or In), ωB97M-V is off by a mean of 10 kJ/mol (3.1%), and passes the marks that were set beforehand."], "members": [{"member": "In(NMe2)2(OiPr)", "note": "The DFT code warned of In(NMe2)2 in CCSD(T) (large singles), so that method's value is less sure.", "ωB97M-V": 309.0, "PBE0-D3(BJ)": 280.3, "r²SCAN-D4": 262.8, "ωB97M(2)": 315.0, "CCSD(T)": 314.2}, {"member": "In(NMe2)(OiPr)2", "ωB97M-V": 306.0, "PBE0-D3(BJ)": 278.0, "r²SCAN-D4": 264.7, "ωB97M(2)": 312.5, "CCSD(T)": 312.4}, {"member": "In(OiPr)3", "ωB97M-V": 305.3, "PBE0-D3(BJ)": 280.5, "r²SCAN-D4": 275.1, "ωB97M(2)": 313.7, "CCSD(T)": 316.3}], "agreement": {"margin": 4.0, "all methods": {"on_each_member's_sign": {"agree": 3, "disagree": 0}, "on_each_pair's_order": {"agree": 0, "disagree": 0, "too_close_to_tell": 3}}, "PBE0-D3(BJ) against ωB97M-V": {"on_each_member's_sign": {"agree": 3, "disagree": 0}, "on_each_pair's_order": {"agree": 0, "disagree": 0, "too_close_to_tell": 3}, "mean_difference": -27.2, "mean_absolute_difference_as_percent_of_the_mean_size": 8.9, "mean_absolute_difference_in_changes_between_members_as_percent_of_their_mean_size": null}, "r²SCAN-D4 against ωB97M-V": {"on_each_member's_sign": {"agree": 3, "disagree": 0}, "on_each_pair's_order": {"agree": 0, "disagree": 0, "too_close_to_tell": 3}, "mean_difference": -39.2, "mean_absolute_difference_as_percent_of_the_mean_size": 12.8, "mean_absolute_difference_in_changes_between_members_as_percent_of_their_mean_size": null}, "ωB97M(2) against ωB97M-V": {"on_each_member's_sign": {"agree": 3, "disagree": 0}, "on_each_pair's_order": {"agree": 0, "disagree": 0, "too_close_to_tell": 3}, "mean_difference": 6.97, "mean_absolute_difference_as_percent_of_the_mean_size": 2.3, "mean_absolute_difference_in_changes_between_members_as_percent_of_their_mean_size": null}, "CCSD(T) against ωB97M-V": {"on_each_member's_sign": {"agree": 3, "disagree": 0}, "on_each_pair's_order": {"agree": 0, "disagree": 0, "too_close_to_tell": 3}, "mean_difference": 7.53, "mean_absolute_difference_as_percent_of_the_mean_size": 2.5, "mean_absolute_difference_in_changes_between_members_as_percent_of_their_mean_size": null}}}, {"quantity": "the length of the bond that breaks, in Å", "methods_and_checks": ["Relaxed in PBE0-D3(BJ), in the DFT code. On 33 measured gas-phase bond lengths, PBE0-D3(BJ) is off by a mean of 0.009 Å (0.5%), and passes the marks that were set beforehand."], "members": [{"member": "In(NMe2)2(OiPr)", "PBE0-D3(BJ)": 1.994}, {"member": "In(NMe2)(OiPr)2", "PBE0-D3(BJ)": 1.989}, {"member": "In(OiPr)3", "PBE0-D3(BJ)": 1.983}]}]}